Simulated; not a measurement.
{"material": "amorphous SiO₂/largely crystalline HfO₂ with an oxide layer of 50% Be and 50% C, at 3.6×10¹⁴ cations/cm²", "family": "thinner and thicker dipole layers between amorphous silica and largely crystalline hafnia", "design": {"dopant": "Be", "codopant": "C", "share": 50, "cations": 4}, "added_cations_1e14_per_cm2": {"Be": 1.81, "C": 1.81}, "method": "Learned potentials made this structure. NEP89 quenched the two films, and PET-MAD relaxed them, and then, with every mass set to 25 u, melted the middle of the stack at 5000 K, held it at 3200 K for 4.5 ps, cooled it to 1400 K in 9 ps and then to 100 K, and relaxed it. r²SCAN at 500 eV (PAW, Γ point, dipole correction) then relaxed it for up to 12 steps, towards 0.12 eV/Å. Atoms tagged 0 stayed where the potentials put them, and those tagged 2 moved as one body. The undoped stacks' and crystalline oxides' values were calculated beforehand in the DFT code, with the same PAW files. A threshold shift is the vacuum step of a blank, which is the same stack with a layer of HfO₂, less this stack's. In trials with C alone, at eight cations a cell, no chain of bonds joined the silica to the hafnia in 12 of 16 cells. The shift of such a cell is that of two separate faces with the oxide between them, and not of a bonded gate stack. About half of the carbon was free CO₂. The blank's layer has as many cations as this one. What HSE06 adds to the blank is taken from a blank with eight. No cell was tested for whether bonds still join the silica to the hafnia.", "check_against_measurements": "At this dose the method failed its check. With La, Al and Y, mean shifts from the blank were 0.165 V off, where predicting no shift gives 0.166, though the three came out in the measured order. From the stack with no layer, which wasn't the check's zero, they were 0.05 V off. The measured values were interpolated or scaled from other doses, and the other elements and quantities are unchecked at this one. No measured shift was compared for Be. No measured shift was compared for C.", "limits": "There is no silicon channel, gate metal or fixed charge, and the layer was put at the interface by hand. The potentials have no explicit long-range electrostatics. PET-MAD's energies favour large dipoles more than r²SCAN's do, so it probably exaggerates differences between layers. The slab's free faces can set its gap. The melt's height is fixed by an assumed volume for each oxide, which the added thickness mostly repeats.", "note": "This is one small glass. Its step scatters from glass to glass by 0.6 to 1.2 V, depending on the layer, so only the mean of many is a prediction. A state's shares are as the DFT code divides it among the atoms, and another division would give other shares.", "zero_of_the_shifts": "The blank only adds HfO₂ to HfO₂, which should shift nothing, yet its vacuum step lies 0.21 ± 0.05 V from that of the stack with no layer, for an unknown cause. So the zero of these shifts is unsure by about that much, and those from the blank were mostly more negative than the measured ones. This layer's mean shift is negative from the blank and positive from the stack with no layer, so the calculation doesn't show which way it moves a threshold.", "threshold_shift_of_all_cells_V": {"mean": -0.078, "standard_error": 0.097, "cells": 120, "mean_from_the_stack_with_no_layer": 0.145}, "r2SCAN": {"vacuum_step_hafnia_less_silica_eV": -1.806, "slab_gap_eV": 3.757, "highest_filled_state_shares": {"Si": 0.06, "O": 0.94, "Hf": 0.0, "C": 0.0, "Be": 0.0}, "lowest_empty_state_shares": {"Si": 0.0, "O": 0.4, "Hf": 0.6, "C": 0.0, "Be": 0.0}, "threshold_shift_V": -0.014, "largest_force_left_eV_per_angstrom": 0.161, "dopants": {"Be": {"effective_coordination_number": 2.95, "oxygen_bond_angstrom": 1.562, "share_of_its_oxygens_on_Si": 0.17, "share_of_its_oxygens_on_Hf": 0.83}, "C": {"effective_coordination_number": 2.0, "oxygen_bond_angstrom": 1.162, "share_of_its_oxygens_on_Si": 0.0, "share_of_its_oxygens_on_Hf": 0.0}}, "Si_O_Si_bridges": 46, "oxygens_on_one_Si": 3, "O_O_bonds": 0}, "structure_from_the_learned_potentials": {"cell_angstrom": [10.5, 10.5, 28.0], "elements": "Si Si Si O O O O O Si O O O O O O O O O Si O Si O O O Si O O O O O Si O Si O O Si Si O Si Si Si O O O Si O O O Si O O Si O Si Si O O O O O O O O Si O O O Si Si O Si Si Hf O O Hf Hf O Hf O O O O O O Hf O Hf O Hf Hf O O Hf Hf O O O O Hf O O Hf O O O O Hf Hf Hf O Hf O O O O O Hf O O O O O Hf O Hf Hf O Hf O O O Hf O Hf O O O O O Hf O O O O O C O O O O Be Be C", "tags": "1010001100100101101101001010101101011000111101100110110100011001010110001221222122211212222212121222111211211122111121211121212211112222212111211111111111", "positions_angstrom": [[4.863, 8.096, 11.444], [5.356, 6.507, 5.972], [5.464, 1.681, 9.324], [4.18, 5.397, 5.811], [1.628, 4.806, 5.739], [1.114, 8.47, 7.906], [4.579, 2.493, 10.411], [4.641, 3.882, 12.558], [8.049, 5.33, 6.184], [6.78, 2.412, 8.637], [8.56, 1.714, 14.159], [6.089, 2.103, 6.12], [2.906, 4.525, 8.035], [2.764, 1.973, 12.531], [0.042, 10.028, 6.107], [8.604, 3.07, 11.719], [4.914, 6.658, 12.248], [6.75, 5.894, 5.379], [2.943, 5.595, 9.235], [5.819, 9.21, 12.145], [1.043, 8.726, 6.314], [5.438, 7.936, 9.931], [2.514, 9.02, 5.755], [9.442, 9.755, 8.44], [0.918, 1.819, 9.462], [4.476, 9.098, 7.658], [3.302, 8.547, 11.33], [7.927, 3.803, 6.692], [1.625, 9.94, 12.738], [8.487, 1.21, 6.889], [9.596, 4.01, 10.846], [2.078, 1.126, 10.143], [0.017, 8.71, 9.064], [10.43, 4.963, 11.871], [3.513, 2.834, 6.098], [1.438, 1.073, 12.923], [8.878, 1.686, 12.598], [0.571, 7.324, 5.653], [4.574, 1.642, 6.471], [4.758, 7.742, 8.492], [4.269, 2.369, 12.014], [10.478, 1.43, 12.236], [6.01, 0.384, 10.132], [5.348, 1.273, 12.555], [0.358, 5.767, 6.092], [0.129, 3.09, 9.973], [0.803, 9.233, 10.355], [5.62, 6.753, 7.555], [9.351, 6.058, 8.618], [1.552, 5.769, 10.042], [8.894, 4.942, 9.716], [4.083, 9.208, 6.077], [4.087, 5.164, 10.293], [1.229, 5.884, 11.637], [9.804, 0.37, 7.311], [9.669, 7.397, 9.444], [4.896, 7.964, 5.353], [0.142, 5.61, 7.713], [4.504, 1.344, 8.076], [7.878, 0.52, 11.976], [2.561, 5.359, 12.397], [0.369, 1.413, 8.016], [4.37, 0.25, 5.654], [4.111, 5.27, 11.915], [9.456, 5.36, 5.357], [1.038, 7.409, 12.128], [3.315, 7.041, 8.658], [1.72, 8.795, 11.613], [6.298, 0.225, 11.727], [8.207, 6.273, 7.504], [3.06, 4.377, 6.412], [7.349, 2.369, 7.101], [9.815, 7.306, 16.917], [9.931, 5.232, 22.591], [6.434, 8.039, 22.646], [8.077, 10.357, 18.07], [1.184, 9.19, 22.215], [9.933, 10.482, 22.592], [8.181, 3.94, 22.22], [8.254, 3.052, 17.091], [1.183, 7.72, 20.825], [1.181, 5.196, 20.633], [2.931, 5.233, 22.587], [10.017, 3.712, 18.766], [4.624, 3.698, 16.87], [2.933, 1.357, 21.117], [1.459, 0.947, 17.037], [8.184, 9.189, 22.22], [6.429, 2.79, 22.647], [6.432, 1.353, 21.122], [1.182, 3.94, 22.215], [8.18, 2.469, 20.833], [6.441, 6.422, 18.976], [2.933, 6.606, 21.117], [8.275, 4.846, 18.472], [4.691, 10.446, 20.634], [4.711, 6.856, 17.247], [2.933, 8.043, 22.642], [4.688, 5.197, 20.635], [4.683, 3.94, 22.217], [0.954, 4.92, 14.53], [2.866, 6.357, 18.973], [1.386, 10.264, 18.635], [8.183, 7.719, 20.831], [6.404, 3.919, 18.666], [8.179, 7.525, 13.169], [8.182, 5.193, 20.637], [2.78, 7.595, 17.092], [0.893, 9.847, 15.509], [2.992, 2.488, 17.393], [4.685, 7.721, 20.829], [9.93, 1.354, 21.119], [2.954, 1.16, 19.043], [0.838, 8.796, 17.491], [2.985, 3.862, 18.821], [9.967, 6.279, 18.966], [8.182, 10.444, 20.637], [6.273, 2.43, 17.263], [6.432, 5.23, 22.594], [8.71, 8.605, 17.889], [1.261, 3.5, 16.93], [2.604, 8.846, 15.584], [1.181, 10.446, 20.633], [10.148, 2.286, 17.265], [9.936, 8.042, 22.643], [4.737, 10.361, 18.537], [4.686, 9.19, 22.217], [1.18, 2.469, 20.826], [1.179, 4.988, 18.539], [4.549, 1.154, 17.021], [6.439, 1.159, 18.924], [3.152, 9.118, 18.457], [6.434, 6.604, 21.121], [4.683, 2.471, 20.827], [9.932, 6.605, 21.118], [6.433, 10.48, 22.596], [2.934, 10.483, 22.585], [9.506, 0.458, 16.358], [2.93, 2.792, 22.641], [7.134, 0.744, 16.438], [4.699, 5.139, 18.479], [1.206, 1.103, 14.507], [9.933, 2.792, 22.644], [6.163, 9.073, 18.122], [1.18, 6.296, 16.972], [2.998, 5.831, 15.151], [7.947, 8.443, 13.826], [8.442, 5.876, 16.823], [7.664, 9.37, 14.475], [9.94, 0.91, 18.862], [10.155, 8.332, 15.22], [5.94, 7.536, 18.012], [8.298, 0.814, 15.371], [1.967, 5.374, 14.835]]}, "structure_after_r2SCAN": {"cell_angstrom": [10.5, 10.5, 28.0], "elements": "Si Si Si O O O O O Si O O O O O O O O O Si O Si O O O Si O O O O O Si O Si O O Si Si O Si Si Si O O O Si O O O Si O O Si O Si Si O O O O O O O O Si O O O Si Si O Si Si Hf O O Hf Hf O Hf O O O O O O Hf O Hf O Hf Hf O O Hf Hf O O O O Hf O O Hf O O O O Hf Hf Hf O Hf O O O O O Hf O O O O O Hf O Hf Hf O Hf O O O Hf O Hf O O O O O Hf O O O O O C O O O O Be Be C", "tags": "1010001100100101101101001010101101011000111101100110110100011001010110001221222122211212222212121222111211211122111121211121212211112222212111211111111111", "positions_angstrom": [[4.924, 8.138, 11.424], [5.356, 6.507, 5.972], [5.487, 1.674, 9.316], [4.18, 5.397, 5.811], [1.628, 4.806, 5.739], [1.114, 8.47, 7.906], [4.665, 2.56, 10.378], [4.746, 3.949, 12.55], [8.049, 5.33, 6.184], [6.78, 2.412, 8.637], [8.81, 1.908, 14.208], [6.089, 2.103, 6.12], [2.906, 4.525, 8.035], [2.822, 2.118, 12.358], [0.042, 10.028, 6.107], [8.692, 3.098, 11.722], [4.968, 6.709, 12.235], [6.75, 5.894, 5.379], [2.953, 5.595, 9.244], [5.869, 9.248, 12.153], [1.043, 8.726, 6.314], [5.485, 7.952, 9.908], [2.514, 9.02, 5.755], [9.442, 9.755, 8.44], [0.981, 1.852, 9.425], [4.476, 9.098, 7.658], [3.364, 8.567, 11.253], [7.927, 3.803, 6.692], [1.814, 10.07, 12.639], [8.487, 1.21, 6.889], [9.686, 4.045, 10.864], [2.156, 1.13, 10.047], [0.017, 8.71, 9.064], [10.498, 5.0, 11.915], [3.513, 2.834, 6.098], [1.553, 1.174, 12.788], [8.977, 1.743, 12.632], [0.571, 7.324, 5.653], [4.574, 1.642, 6.471], [4.758, 7.742, 8.492], [4.358, 2.456, 11.97], [10.537, 1.41, 12.191], [6.072, 0.414, 10.162], [5.382, 1.331, 12.552], [0.358, 5.767, 6.092], [0.232, 3.128, 9.994], [0.822, 9.243, 10.342], [5.62, 6.753, 7.555], [9.351, 6.058, 8.618], [1.581, 5.784, 10.081], [8.949, 4.942, 9.732], [4.083, 9.208, 6.077], [4.097, 5.187, 10.308], [1.296, 5.936, 11.683], [9.804, 0.37, 7.311], [9.669, 7.399, 9.441], [4.896, 7.964, 5.353], [0.142, 5.61, 7.713], [4.504, 1.344, 8.076], [7.906, 0.587, 12.117], [2.618, 5.4, 12.459], [0.369, 1.413, 8.016], [4.37, 0.25, 5.654], [4.159, 5.324, 11.926], [9.456, 5.36, 5.357], [1.133, 7.479, 12.145], [3.315, 7.041, 8.658], [1.798, 8.864, 11.578], [6.347, 0.269, 11.765], [8.207, 6.273, 7.504], [3.06, 4.377, 6.412], [7.349, 2.369, 7.101], [10.35, 8.26, 17.334], [10.508, 6.248, 22.928], [7.012, 9.054, 22.984], [8.624, 11.345, 18.442], [1.762, 10.206, 22.553], [10.51, 11.498, 22.93], [8.759, 4.955, 22.558], [8.82, 4.04, 17.407], [1.76, 8.736, 21.162], [1.758, 6.211, 20.97], [3.509, 6.248, 22.924], [10.586, 4.696, 19.11], [5.194, 4.719, 17.199], [3.51, 2.372, 21.454], [2.024, 1.924, 17.282], [8.762, 10.205, 22.557], [7.007, 3.805, 22.985], [7.009, 2.369, 21.459], [1.759, 4.956, 22.552], [8.758, 3.484, 21.171], [6.998, 7.429, 19.308], [3.511, 7.622, 21.454], [8.832, 5.814, 18.836], [5.268, 11.461, 20.972], [5.255, 7.864, 17.578], [3.511, 9.058, 22.98], [5.265, 6.212, 20.972], [5.26, 4.955, 22.555], [1.011, 6.027, 14.79], [3.43, 7.362, 19.325], [1.952, 11.293, 18.953], [8.761, 8.735, 21.168], [6.962, 4.903, 18.998], [8.313, 7.781, 13.734], [8.759, 6.208, 20.974], [3.311, 8.616, 17.476], [1.32, 10.746, 15.875], [3.564, 3.504, 17.702], [5.262, 8.736, 21.166], [10.508, 2.369, 21.457], [3.509, 2.197, 19.363], [1.368, 9.738, 17.957], [3.556, 4.874, 19.134], [10.542, 7.261, 19.313], [8.759, 11.459, 20.975], [6.836, 3.43, 17.575], [7.009, 6.246, 22.931], [9.258, 9.603, 18.278], [1.811, 4.48, 17.256], [3.062, 9.776, 15.94], [1.758, 11.461, 20.97], [10.698, 3.277, 17.612], [10.513, 9.057, 22.98], [5.307, 11.381, 18.878], [5.264, 10.206, 22.555], [1.758, 3.484, 21.163], [1.755, 5.979, 18.873], [5.119, 2.171, 17.362], [7.011, 2.178, 19.263], [3.722, 10.164, 18.781], [7.011, 7.619, 21.458], [5.26, 3.486, 21.165], [10.509, 7.62, 21.456], [7.01, 11.496, 22.933], [3.511, 11.498, 22.923], [10.045, 1.468, 16.666], [3.508, 3.808, 22.978], [7.671, 1.695, 16.787], [5.269, 6.152, 18.805], [1.432, 1.457, 14.369], [10.51, 3.807, 22.982], [6.715, 10.074, 18.495], [1.768, 7.262, 17.299], [3.24, 6.637, 15.04], [7.952, 8.601, 14.467], [8.971, 6.845, 17.2], [7.576, 9.421, 15.209], [10.521, 1.908, 19.192], [10.607, 9.242, 15.632], [6.499, 8.541, 18.333], [8.786, 1.631, 15.68], [2.121, 6.335, 14.915]]}, "run_times": ["melt and quench of 2 cells with the learned potential PET-MAD, 64 runs (154 atoms): 2,190 to 4,213 s each on 4 vCPUs (AMD EPYC, Intel Xeon).", "r²SCAN relaxation, 121 runs (154 atoms): 111 to 4,008 s each on 16 vCPUs (AMD EPYC, Intel Xeon).", "HSE06 single point, 4 runs (154 atoms): 328 to 388 s each on 16 vCPUs (AMD EPYC)."]}